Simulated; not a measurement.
{"film": "amorphous CaMgSi₂O₆", "guest": "Y", "method": "Plane-wave PAW DFT in our DFT code, at Γ, in fixed periodic cells with one added atom of the guest. Many starts were proposed by a learned potential, and r²SCAN found every structure here, with a cutoff of 330 eV, coarse grids and a held total spin. Energies are single points at those structures, with a free spin and the program's search for lower electronic states, in r²SCAN, r²SCAN+rVV10 and PBEsol at 570 eV, and in HSE06 and DD-PBE0 at 510 eV. (The cutoffs are smooth, and the program's warnings quote their upper ends, 10% higher.) Another method may prefer another site, spin or path than r²SCAN's. DD-PBE0 is PBE0 with 1/ε∞ of exact exchange, here 0.38. A full shell with a wide gap was tested for a magnetic state only in r²SCAN. There is no spin–orbit coupling, and no thermal or zero-point term. A cell's highest filled and lowest empty Kohn–Sham levels are given where they lie at the guest, shifted for its images, which can put them outside the gap.", "cells": "The film is modelled by 6 periodic cells, with no surface, which were chosen from 8 for a low energy, a wide gap and few dangling bonds. First the learned potential PET-MAD-S 1.6 quenched them from the melt at a median rate of about 70 K/ps, with springs to keep hot anions from pairing. r²SCAN, in an earlier build of our DFT code, then aged each by keeping whichever of over 100 local disturbances lowered it, and r²SCAN+rVV10 relaxed it to zero stress. This record uses 2 of them.", "check_against_measurements": "We found no measured energy of solution or charge level to check these against. Ten ions' bonds in silica, two silicate glasses and As₂Se₃ were a mean of 3.7% from those in X-ray absorption, and mostly too long, which missed our mark of 3%. The measured ions have compensating charges nearby, which these lack, and six are in a glass of another composition.", "known_errors": "Cells scatter by a median 0.14 eV, and in 10 trials another seed's first search moved the stablest energy by a mean of 0.15 eV (each about 6% of a typical one), and at worst by 0.65 eV. In cells four times as large, 9 energies at charge +1 moved by a mean of 0.02 eV (about 1%), 16 at +2 by 0.10 eV (2%), and 10 at higher charges by 0.25 eV (5%), and at worst by 0.53 eV. About a tenth of charged sites have a potential that is centred away from the guest, and can be further off. VASP's r²SCAN, at the same structures, differed from 21 energies of solution by a mean of 0.04 eV (1.5%). A search twice as hard found a site over 0.1 eV lower for 16 of 81 charges, and ended that much higher for 3. Real films have rarer and deeper sites, and other defects, than a few small cells do, and their density may differ.", "film_alone": {"atoms_in_a_cell": {"Ca": 11, "Mg": 11, "O": 66, "Si": 22}, "density_g_per_cm3": 2.88, "r²SCAN_permittivity_at_Γ_as_a_median_of_three_cells": {"static": 7.91, "optical": 2.63}, "gap_at_Γ_eV": {"r²SCAN": 4.8, "r²SCAN+rVV10": 4.7, "PBEsol": 4.13, "HSE06": 5.9, "DD-PBE0": 7.95}}, "definitions": "An energy of solution is that of moving one atom from its own crystal (hcp Y, relaxed in each semilocal method on a dense mesh), or from the vacuum, to the lowest site found in a cell. Any electrons go to or from the middle of that method's gap. A real contact sets another Fermi level, and each eV higher adds the charge × 1 eV, so a negative energy needn't mean that the metal dissolves. A charge is the whole cell's, and needn't be the guest's oxidation state. Its images are corrected by Kumagai and Oba's scheme. Charges from 0 to +3 were tried. A learned potential relaxed over 100 starts in a cell, in its voids and its bonds, and at each charge r²SCAN relaxed the lowest few and some others. In cell 1 r²SCAN also started from low sites found there for In, La and Ti. In cell 2 r²SCAN also started from low sites found there for Mo, Au and La. The guest replaces no atom, so a slow reaction with the film could end lower. A charge has values only if r²SCAN leaves no loose electron, hole or spin in the film in at least half of the cells, though the film's own bonds may take up or give a pair of electrons. A level under 0 or over the gap lies in a band. Two of the film's atoms count as bonded up to 0.33 Å over their covalent radii's sum, unless both are Si, Ge, B or P and they share two or more N, O or C neighbours. A bond is listed as broken or made only if their distance also changes by over 0.5 Å, and a metal's contacts with metals, Si or Ge aren't listed.", "references'_moments_μB": {"the_free_atom": 1.0, "an_atom_of_its_crystal": {"r²SCAN": 0.7, "r²SCAN+rVV10": 0.6, "PBEsol": 0.0}}, "methods_agree_on": {"the_stablest_charge": true, "the_sign_from_its_crystal": true, "the_sign_from_the_free_atom": true}, "charges_with_no_value": {"+2": "In r²SCAN an electron lies in the film, away from the guest, in most or all of the cells."}, "doubts": ["Some of these results are doubtful; see the notes after them."], "notes_on_the_results": {"doubts": ["At charge 0 in cell 1, in r²SCAN, r²SCAN+rVV10, PBEsol, HSE06 and DD-PBE0, an electron lies in the film, away from the guest.", "At charge 0 in cell 1, the program questions the state or energy in HSE06 and DD-PBE0 (gap_may_close).", "At charge 0, the cells' sites rank quite differently in DD-PBE0 than in r²SCAN, so the mean there is probably too high, and its levels unsure."]}, "run_times": ["the guest's starting places, by geometry alone, 2 runs: 11 s each on 4 vCPUs (AMD EPYC 9755).", "relaxations with a learned potential, and not DFT, 16 runs (111 atoms): 6 to 39 s each on one shared H100.", "relaxations at each charge, in r²SCAN at the searches' cutoff, in our DFT code, 2 runs (111 atoms): 76 to 119 s each on one H100.", "relaxations at each charge, in r²SCAN at the searches' cutoff, in our DFT code, 11 runs (111 atoms): 159 to 542 s each on 4 vCPUs (AMD EPYC 9755).", "relaxations of the film with the guest taken out, in r²SCAN at the searches' cutoff, in our DFT code, 5 runs (110 atoms): 166 to 1,083 s each on 4 vCPUs (AMD EPYC 9755).", "single points in r²SCAN, with the search for lower states, in our DFT code, 5 runs (110 atoms): 99 to 244 s each on 8 vCPUs (AMD EPYC 9755).", "single points in r²SCAN, then r²SCAN+rVV10, then PBEsol, with the search for lower states, in our DFT code, 10 runs (110 to 111 atoms): 50 to 315 s each on 8 vCPUs (AMD EPYC, AMD EPYC 9755, Intel Xeon).", "single points in HSE06, then DD-PBE0, with the search for lower states, in our DFT code, 2 runs (110 atoms): 20 to 23 s each on one H200.", "single points in HSE06, then DD-PBE0, with the search for lower states, in our DFT code, 8 runs (111 atoms): 15 to 36 s each on one H100.", "the free atom in r²SCAN, in our DFT code (1 atoms): 145 s on 8 vCPUs (AMD EPYC).", "the free atom in r²SCAN+rVV10, in our DFT code (1 atoms): 207 s on 8 vCPUs (AMD EPYC).", "the free atom in PBEsol, in our DFT code (1 atoms): 84 s on 8 vCPUs (AMD EPYC).", "the free atom in HSE06, in our DFT code (1 atoms): 171 s on 8 vCPUs (AMD EPYC).", "the free atom in DD-PBE0, in our DFT code (1 atoms): 551 s on 8 vCPUs (AMD EPYC 9755).", "the guest's own crystal, relaxed in r²SCAN, in our DFT code (2 atoms): 64 s on 8 vCPUs (AMD EPYC).", "the guest's own crystal, relaxed in r²SCAN+rVV10, in our DFT code (2 atoms): 63 s on 8 vCPUs (AMD EPYC).", "the guest's own crystal, relaxed in PBEsol, in our DFT code (2 atoms): 26 s on 8 vCPUs (AMD EPYC)."]}